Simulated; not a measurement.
{"kind": "a ferroelectric domain wall in a random alloy", "material": "Al₀.₆₆₇Mg₀.₁₆₇Zr₀.₁₆₇N", "phase": "wurtzite (P6₃mc), whose non-polar parent has flat hexagonal layers. That phase is assumed, and needn't be the stable one, nor switch in practice", "condition": "on its own relaxed lattice", "wall": "180° wall on (10-10), the zigzag inversion boundary IDB*", "method": "Plane-wave PAW DFT at 0 K, with no applied field and no zero-point energy, in the DFT code, whose builds are named with the runs below. The main method is r²SCAN+rVV10, on whose forces the structures were relaxed. The periodic cell has 216 sites and two walls, and is 25 Å long. It holds one random arrangement (number 1), with the guests spread evenly over the planes, and its lattice is the single domain's, relaxed in the host's shape. The wall's energy is the mean of four walls, from two cells in which the domains have changed places, so that the alloy's local preference for either domain cancels. One wall was then put at four places, 2.8 Å apart, which climbing elastic bands join, with the wall held flat, so that all the rows of atoms in one plane reverse together. A wall that moves row by row meets lower barriers. The learned potential PET-MAD proposed starts and steps. It relaxed 6 shaken copies of each single domain, 11 of each place of the wall and several starting paths for each band, and DFT tried the lowest. A copy of a single domain in which a row had reversed wasn't counted, though in a rich alloy one can be lower. The values in r²SCAN, PBEsol, LDA and HSE06 are single points on the main method's structures, stretched as each one's lattice of the pure host is, which tend to agree better than separate relaxations would. In a rich alloy the pure host's stretch leaves the other methods under stress. The DFT code's energies are on a shifted 2×2×1 k-mesh, at a cutoff of 540 eV (510 in HSE06). Its search for lower electronic states was on for each of those points, which were closed shells, without spin.", "numerical_checks": "One arrangement in a small cell is only a sample. Along one series of AlScN the wall's energy strayed from a smooth trend by up to about 20%. Barriers hold only for the cell that is named, since in AlN eight lone defects' effects on one changed by 100% of their mean size, on average, in a cell of twice the area.", "series": ["The 180° wall on (10-10), the zigzag inversion boundary IDB*, in AlN alloyed with Mg and Zr in the ratio 1:1, in arrangement 1, changing the share of its Al that is replaced", "The 180° wall on (10-10), the zigzag inversion boundary IDB*, in AlN with about 33% of its Al replaced, in arrangement 1, changing the guests"], "lab_check": "No measured barrier or binding energy was found, nor any directly measured wall energy, so those are unchecked. The main method met five of six marks on walls' structure and gap, which were set beforehand. At GaN's (10-10) wall one domain's Ga layers lie 7.5 pm along c from the other's N layers, against a measured 8 ± 1 (7% less), and the wall expands by 4.7 pm, against 0 ± 4, which is the miss (1.7% of the planes' spacing; Labat et al., doi:10.1021/acsnano.5b03857). That plane is lower than (11-20), as is seen. The gap there is unchanged within 0.4%, where luminescence suggests a fall of 0.55% (arXiv:1607.04036). That met its mark only barely, so small changes of a gap shouldn't be trusted. In GaN with 31% Sc, the steps between facing columns are 2% larger for the metals, and 15% smaller for N, than those imaged in a film that its authors modelled at that share (arXiv:2312.08645).", "wall_energy_mJ_per_m2": {"r²SCAN+rVV10": 171, "r²SCAN": 164, "PBEsol": 162, "LDA": 170, "HSE06": 159}, "mean_barrier_of_the_three_steps_in_both_directions_mJ_per_m2": {"r²SCAN+rVV10": 307, "r²SCAN": 307, "PBEsol": 278, "LDA": 290, "HSE06": 299}, "agreement": "The methods agree on the sign of the wall's energy, and span 7% of the largest value. The methods agree on the sign of the mean barrier to one step of the wall, and span 9% of the largest value.", "frame": "The wall lies in the xy plane, with the domain A above it and B below, and a step moves it upwards, so that B grows. From the non-polar parent, A's cations are shifted against its anions towards +x, and B's towards −x, and at a 90° wall both towards +z as well. A row is a line of atoms along x.", "steps": [{"band": 1, "cations_in_the_rows_that_reverse": {"Al": 8, "Mg": 2, "Zr": 2}, "barrier_upwards_and_downwards_eV": {"r²SCAN+rVV10": [1.859, 2.109], "r²SCAN": [1.878, 2.125], "PBEsol": [1.691, 1.937], "LDA": [1.719, 1.96], "HSE06": [1.825, 2.084]}}, {"band": 2, "cations_in_the_rows_that_reverse": {"Al": 8, "Mg": 2, "Zr": 2}, "barrier_upwards_and_downwards_eV": {"r²SCAN+rVV10": [1.696, 1.734], "r²SCAN": [1.704, 1.741], "PBEsol": [1.555, 1.592], "LDA": [1.588, 1.638], "HSE06": [1.645, 1.692]}}, {"band": 3, "cations_in_the_rows_that_reverse": {"Al": 8, "Mg": 2, "Zr": 2}, "barrier_upwards_and_downwards_eV": {"r²SCAN+rVV10": [1.886, 1.922], "r²SCAN": [1.887, 1.904], "PBEsol": [1.715, 1.717], "LDA": [1.767, 1.801], "HSE06": [1.836, 1.839]}}], "in_r²SCAN+rVV10": {"lattice_Å": {"a": 3.252, "c": 5.002}, "shift_between_the_domains_as_a_share_of_the_pure_host's": 0.902, "wall's_area_in_the_cell_Å2": 97.6, "pure_host's_wall_energy_mJ_per_m2": 257, "bonds_and_charges": {"about": "An ion's neighbours are the counter-ions within 1.27 times the mean of its three shortest bonds.", "in_a_single_domain": {"Al": {"ions_by_number_of_neighbours": {"4": 72}, "shortest_mean_longest_bond_Å": [1.794, 1.909, 2.025], "least_and_most_Bader_charge": [2.48, 2.5]}, "N": {"least_and_most_Bader_charge": [-2.5, -1.82]}, "Mg": {"ions_by_number_of_neighbours": {"4": 18}, "shortest_mean_longest_bond_Å": [1.979, 2.066, 2.23], "least_and_most_Bader_charge": [1.69, 1.7]}, "Zr": {"ions_by_number_of_neighbours": {"4": 16, "5": 2}, "shortest_mean_longest_bond_Å": [1.956, 2.08, 2.573], "least_and_most_Bader_charge": [2.27, 2.32]}}, "within_2.9_Å_of_the_walls": {"Al": {"ions_by_number_of_neighbours": {"4": 32}, "shortest_mean_longest_bond_Å": [1.791, 1.905, 2.077], "least_and_most_Bader_charge": [2.49, 2.5]}, "N": {"least_and_most_Bader_charge": [-2.51, -1.88]}, "Mg": {"ions_by_number_of_neighbours": {"4": 8}, "shortest_mean_longest_bond_Å": [1.985, 2.069, 2.431], "least_and_most_Bader_charge": [1.69, 1.7]}, "Zr": {"ions_by_number_of_neighbours": {"4": 7, "5": 1}, "shortest_mean_longest_bond_Å": [1.953, 2.078, 2.352], "least_and_most_Bader_charge": [2.27, 2.33]}}}}, "gap_on_the_k-mesh,_which_misses_Γ,_in_a_single_domain_and_with_the_walls_eV": {"r²SCAN+rVV10": [2.62, 2.67], "HSE06": [3.42, 3.46]}, "structure_in_r²SCAN+rVV10": {"about": "The atoms within 2.9 Å of the plane where the domains were joined, in Å.", "cell": [[10.005, 0.0, 0.0], [0.0, 9.755, 0.0], [-0.013, 1.568, 25.374]], "atoms": ["Al -0.315 6.345 -1.907", "N 2.825 6.595 -1.896", "Al -0.237 -0.014 -1.903", "N 2.580 -0.190 -1.989", "Al -0.350 3.322 -1.919", "N 2.867 3.310 -2.065", "Al 4.645 6.418 -1.822", "N 7.760 6.316 -1.942", "Mg 4.679 -0.046 -1.835", "N 7.814 0.132 -1.782", "Al 4.712 3.272 -1.921", "N 7.725 3.242 -1.926", "Al 2.102 8.014 -1.063", "N 0.029 8.063 -0.947", "Zr 2.248 1.645 -1.097", "N 0.180 1.650 -1.176", "Mg 2.257 4.912 -0.984", "N 0.106 4.840 -0.900", "Zr 7.408 8.072 -0.919", "N 5.346 7.976 -0.906", "Al 7.176 1.722 -0.959", "N 5.254 1.715 -0.947", "Al 7.144 4.767 -1.031", "N 5.233 4.838 -1.004", "Al 0.306 8.069 0.981", "N 2.217 8.002 0.842", "Mg 0.111 1.655 0.929", "N 2.225 1.596 0.922", "Al 0.421 4.819 0.972", "N 2.267 4.926 1.033", "Al 5.306 8.106 0.990", "N 7.253 8.204 1.162", "Al 5.379 1.667 0.943", "N 7.390 1.603 0.943", "Al 5.222 4.741 0.896", "N 7.203 4.679 0.849", "Zr 2.717 9.732 1.896", "N -0.218 9.598 1.977", "Mg 2.829 3.243 1.922", "N -0.280 3.375 1.953", "Al 2.840 6.446 1.787", "N -0.210 6.482 1.887", "Al 7.906 9.832 1.905", "N 4.839 9.762 1.835", "Al 7.853 3.204 1.889", "N 4.851 3.187 1.777", "Zr 7.761 6.323 1.868", "N 4.829 6.459 1.808"]}, "run_times": ["r²SCAN+rVV10 relaxation of the unit cell, with starts or steps proposed by the learned potential PET-MAD, and its Berry phases (4 atoms): 26 s on 8 vCPUs (AMD EPYC).", "r²SCAN+rVV10 relaxations and elastic bands of a clean wall in the DFT code, with starts or steps proposed by the learned potential PET-MAD (36 atoms): 259 s on 8 vCPUs (AMD EPYC).", "r²SCAN+rVV10 single points, with a search for lower electronic states (36 atoms): 39 s on 8 vCPUs (AMD EPYC).", "r²SCAN+rVV10 relaxations of the alloy's two single domains, in the DFT code, with starts or steps proposed by the learned potential PET-MAD (216 atoms): 381 s on 16 vCPUs (AMD EPYC).", "r²SCAN+rVV10 relaxations of the alloy with the wall at one place, in the DFT code, with starts or steps proposed by the learned potential PET-MAD, 5 runs (216 atoms): 351 to 452 s each on 16 vCPUs (AMD EPYC).", "r²SCAN+rVV10 elastic bands of one step of the wall, in the DFT code, with starts or steps proposed by the learned potential PET-MAD, 3 runs (216 atoms): 1,738 to 3,238 s each on 16 vCPUs (AMD EPYC).", "r²SCAN+rVV10 single points, with a search for lower electronic states (216 atoms): 1,376 s on 16 vCPUs (AMD EPYC).", "r²SCAN relaxation of the unit cell, with starts or steps proposed by the learned potential PET-MAD, and its Berry phases (4 atoms): 22 s on 8 vCPUs (AMD EPYC).", "r²SCAN single points, with a search for lower electronic states (216 atoms): 1,341 s on 16 vCPUs (AMD EPYC).", "PBEsol relaxation of the unit cell, with starts or steps proposed by the learned potential PET-MAD, and its Berry phases (4 atoms): 20 s on 8 vCPUs (AMD EPYC).", "PBEsol single points, with a search for lower electronic states (216 atoms): 449 s on 16 vCPUs (Intel Xeon).", "LDA relaxation of the unit cell, with starts or steps proposed by the learned potential PET-MAD, and its Berry phases (4 atoms): 17 s on 8 vCPUs (AMD EPYC).", "LDA single points, with a search for lower electronic states (216 atoms): 240 s on 16 vCPUs (AMD EPYC).", "HSE06 relaxation of the unit cell, with starts or steps proposed by the learned potential PET-MAD (4 atoms): 19 s on 8 vCPUs (AMD EPYC).", "HSE06 single points, with a search for lower electronic states (216 atoms): 161 s on one H200."]}